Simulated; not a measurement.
{"formula": "Rb2PdF6", "space_group": "Fm-3m", "property": "phonon spectrum", "method": {"name": "harmonic phonons by finite displacements in r²SCAN", "program": "The DFT code for the forces and phonopy 4.13 for the interpolation, with our own scripts for the force constants and sums", "known_error": "In our tests of r²SCAN on insulators without moments, the highest optical frequency at Γ, without any longitudinal shift, was typically 1.3% from the measured one (91 crystals) and the entropy at 298 K 1.2% (62), with nine in ten within about 6 and 4%, but one soft polar mode was 30% too low."}, "notes": ["The force constants are from frozen waves at 6 distinct wavevectors, on a superlattice that is at least 17 Å across.", "The LO–TO splitting is from Born charges and ε∞ found by perturbation theory with r²SCAN.", "The optical frequencies at Γ are without the shift of the longitudinal modes.", "The sums over the modes are given whether or not the crystal survives to each temperature, and leave out anharmonicity and thermal expansion.", "An instability between the calculated wavevectors could be missed, as could a weak one to a uniform strain.", "The Debye temperature is that of a Debye spectrum with the same mean frequency, and can lie far from the usual one, which rests on the sound waves.", "The dispersion's lines are in the reciprocal axes of the conventional cell, and run from Γ up to the wave that doubles the primitive cell. A point with * is interpolated, which is least sure for the lowest branches, and can make a real mode imaginary. At ζ = 0 the longitudinal modes have their shift for that direction.", "The remaining notes are on the crystal's structure and ground state.", "In our tests on compounds of Rh, Ir, Pd, Pt or Au with oxygen or a halogen, the gap in r²SCAN was typically 30 to 50% narrower than HSE06's, which may itself be too wide."], "values": {"has_imaginary_modes": false, "highest_frequency_cm-1": 628, "optical_frequencies_at_gamma_cm-1": [77, 77, 77, 81, 81, 81, 90, 90, 90, 225, 225, 225, 235, 235, 235, 284, 284, 284, 540, 540, 559, 596, 596, 596], "highest_longitudinal_frequency_at_gamma_cm-1": 628, "frequencies_at_zone_boundary_cm-1": {"L": [37, 37, 69, 69, 79, 82, 82, 90, 90, 92, 92, 92, 222, 222, 234, 239, 239, 239, 282, 282, 293, 542, 542, 558, 590, 590, 627], "X": [54, 54, 59, 59, 65, 80, 82, 93, 93, 95, 95, 105, 218, 218, 237, 237, 239, 240, 284, 284, 292, 540, 548, 558, 597, 597, 607]}, "dispersion_cm-1": {"(ζ, 0, 0)": {"ζ = 0": [0, 0, 0, 77, 77, 77, 81, 81, 81, 90, 90, 124, 225, 225, 225, 235, 235, 235, 284, 284, 289, 540, 540, 559, 596, 596, 628], "ζ = 1/2": [30, 30, 51, 73, 74, 74, 78, 86, 86, 93, 93, 118, 221, 221, 232, 237, 237, 237, 284, 284, 291, 540, 543, 558, 597, 597, 619], "ζ = 1": [54, 54, 59, 59, 65, 80, 82, 93, 93, 95, 95, 105, 218, 218, 237, 237, 239, 240, 284, 284, 292, 540, 548, 558, 597, 597, 607]}, "(ζ, ζ, 0)": {"ζ = 0": [0, 0, 0, 77, 77, 77, 81, 81, 81, 90, 90, 124, 225, 225, 225, 235, 235, 235, 284, 284, 289, 540, 540, 559, 596, 596, 628], "ζ = 1/2": [38, 44, 65, 67, 70, 82, 84, 86, 86, 91, 95, 105, 221, 228, 229, 236, 238, 239, 282, 286, 291, 542, 542, 558, 590, 599, 619], "ζ = 1": [54, 54, 59, 59, 65, 80, 82, 93, 93, 95, 95, 105, 218, 218, 237, 237, 239, 240, 284, 284, 292, 540, 548, 558, 597, 597, 607]}, "(ζ, ζ, ζ)": {"ζ = 0": [0, 0, 0, 77, 77, 77, 81, 81, 81, 90, 90, 124, 225, 225, 225, 235, 235, 235, 284, 284, 289, 540, 540, 559, 596, 596, 628], "ζ = 1/4*": [25, 25, 44, 75, 75, 79, 81, 84, 84, 93, 93, 114, 223, 223, 232, 234, 237, 237, 283, 283, 291, 540, 540, 558, 595, 595, 627], "ζ = 1/2": [37, 37, 69, 69, 79, 82, 82, 90, 90, 92, 92, 92, 222, 222, 234, 239, 239, 239, 282, 282, 293, 542, 542, 558, 590, 590, 627]}}, "density_of_states": {"bin_width_cm-1": 40, "percent_of_modes": [3, 18, 23, 0, 0, 22, 0, 11, 0, 0, 0, 0, 0, 11, 7, 4]}, "mean_frequency_cm-1": 245, "mean_frequency_by_element_cm-1": {"Rb": 77, "Pd": 273, "F": 296}, "debye_temperature_of_the_mean_frequency_K": 470, "widest_gap_cm-1": 247, "branch_groups": [{"branches": 12, "range_cm-1": [0, 124], "kinetic_energy_percent": {"Rb": 50, "F": 37, "Pd": 13}}, {"branches": 6, "range_cm-1": [218, 240], "kinetic_energy_percent": {"F": 100}}, {"branches": 3, "range_cm-1": [282, 293], "kinetic_energy_percent": {"F": 83, "Pd": 17}}, {"branches": 2, "range_cm-1": [540, 548], "kinetic_energy_percent": {"F": 100}}, {"branches": 1, "range_cm-1": [558, 559], "kinetic_energy_percent": {"F": 100}}, {"branches": 3, "range_cm-1": [590, 628], "kinetic_energy_percent": {"F": 69, "Pd": 31}}], "zero_point_energy_meV_per_atom": 45.5, "vibrational_free_energy_meV_per_atom": {"50 K": 45, "100 K": 40, "200 K": 21, "298 K": -7, "600 K": -133, "1000 K": -357}, "vibrational_entropy_J_per_K_mol_atoms": {"50 K": 5.1, "100 K": 12.4, "200 K": 23.5, "298 K": 31.5, "600 K": 47.5, "1000 K": 59.8}, "isochoric_heat_capacity_J_per_K_mol_atoms": {"50 K": 7.9, "100 K": 13.2, "200 K": 18.8, "298 K": 21.4, "600 K": 23.9, "1000 K": 24.5}, "isochoric_specific_heat_at_298_K_J_per_g_K": 0.491, "mean_on_site_force_constant_N_per_m": {"Rb": 33, "Pd": 820, "F": 137}, "rms_displacement_along_one_axis_at_298_K_Å": {"Rb": 0.149, "Pd": 0.123, "F": 0.164}, "rms_displacement_along_one_axis_at_0_K_Å": {"Rb": 0.054, "Pd": 0.041, "F": 0.073}}, "structure": {"cell": {"a": 8.538}, "sites": [["Rb", "8c", 0.25, 0.25, 0.25], ["Pd", "4a", 0, 0, 0], ["F", "24e", 0.2246, 0, 0]], "relaxed_in": "r²SCAN", "starting_structure": "a calculated one from the Materials Project"}, "ground_state": {"method": "r²SCAN", "program": "dft", "energy_above_hull_meV_per_atom": 0, "magnetic_order": "none"}, "notes_on_the_results": {"notes": ["The zone's boundary is listed only where a wave doubles the cell. The softest mode there has 37% of its kinetic energy on Rb, 32% on Pd and 31% on F, and moves the atoms mostly across the wavevector."]}, "run_times": {"this_property": ["r²SCAN single point, 5 runs (9 atoms, 128 k-points): 7 to 19 s each on 4 vCPUs (AMD EPYC), summing to 75 s.", "r²SCAN single point, 18 runs: from 9 s (18 atoms, 64 k-points) to 25 s (36 atoms, 32 k-points) on 16 vCPUs (AMD EPYC), summing to 5.0 min.", "r²SCAN DFPT permittivity and Born charges with their ground state (9 atoms, 5×5×5 k-mesh, further k-points of its own for the field's response): 15 s on 4 vCPUs (AMD EPYC).", "phonopy, phonon spectrum and thermal properties from given force constants (9 atoms): 2 s on 4 vCPUs (Intel Xeon).", "phonopy, phonon density of states from given force constants (9 atoms): 2 s on 4 vCPUs (Intel Xeon).", "phonopy, phonon dispersion from given force constants (9 atoms): 2 s on 4 vCPUs (Intel Xeon).", "Together these used 87 vCPU-minutes."]}}